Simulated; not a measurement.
{"formula": "Cs2ReIBr5", "space_group": "I4mm", "property": "electric field gradients and quadrupole couplings", "method": {"name": "r²SCAN+rVV10", "program": "our DFT code", "known_error": "In our tests on 74 crystals, none a known magnet or with a U, 83 quadrupole couplings lay typically 10% from the measured ones, but small ones can be far off, and in four salts with nearly degenerate d orbitals Fe's Mössbauer splittings were mostly 1.6 to 3 times too large."}, "notes": ["The gradients are for atoms at rest. Vzz is the tensor's principal value of largest size. A coupling is the size of eQVzz/h, for the isotope's tabulated quadrupole moment Q (Stone, IAEA, INDC(NDS)-0833, 2021). A site's number counts its element's sites in the structure's order. The gradients are calculated with harder PAW data than usual, which can change the gradients at elements other than Re by about a tenth.", "Spin–orbit coupling is left out, which can move the gradients at and beside Re and I. In our tests it moved some heavy elements' by next to nothing, and Bi's in Bi₂Se₃ by over half.", "The gradients are those of the magnetic state, whose order, uneven filling of the orbitals or slight distortion can give a site a gradient or an asymmetry that the structure's symmetry forbids. Where it makes a site's atoms differ, the largest is given. An NQR line leaves out the hyperfine field of that order, which would split it.", "The remaining notes are on the crystal's structure and ground state.", "Without a U, the gap in r²SCAN+rVV10 of a compound with moments on an open d shell can be several times too narrow.", "With spin–orbit coupling a gap in r²SCAN+rVV10 is usually too narrow, so it needn't be nearer the real one than the gap without.", "The magnetic orders were compared without spin–orbit coupling, which is strong on Re, and can change which is lowest.", "r²SCAN+rVV10 can choose the wrong magnetic order, or give one to a crystal that really has none."], "values": {"sites": {"Cs": {"Vzz_1e21_V_per_m2": -1.11, "asymmetry": 0.26, "isotope": "133Cs", "quadrupole_coupling_size_MHz": 0.092, "highest_NQR_line_MHz": 0.02}, "Re": {"Vzz_1e21_V_per_m2": 1.16, "asymmetry": 0.0, "Vzz_axis": "along c (along its bonds to Br and I)", "isotope": "187Re", "quadrupole_coupling_size_MHz": 54.3, "highest_NQR_line_MHz": 16.3}, "I": {"Vzz_1e21_V_per_m2": 50.7, "asymmetry": 0.0, "isotope": "127I", "quadrupole_coupling_size_MHz": 843, "highest_NQR_line_MHz": 253}, "Br1": {"Vzz_1e21_V_per_m2": 31.9, "asymmetry": 0.0, "isotope": "79Br", "quadrupole_coupling_size_MHz": 238, "highest_NQR_line_MHz": 119}, "Br2": {"Vzz_1e21_V_per_m2": 32.1, "asymmetry": 0.02, "isotope": "79Br", "quadrupole_coupling_size_MHz": 240, "highest_NQR_line_MHz": 120}}}, "structure": {"cell": {"a": 7.687, "c": 10.653}, "sites": [["Cs", "4b", 0, 0.5, 0], ["Re", "2a", 0, 0, 0.2499], ["I", "2a", 0, 0, -0.0052], ["Br", "2a", 0, 0, 0.4881], ["Br", "8c", 0.2323, 0.2323, 0.2496]], "relaxed_in": "r²SCAN+rVV10", "starting_structure": "a calculated one from the Alexandria database"}, "ground_state": {"method": "r²SCAN+rVV10", "program": "our DFT code", "energy_above_hull_meV_per_atom": 7, "magnetic_order": "antiferromagnetic"}, "repeats": [{"of": "a calculation of field gradients", "report": ["Electric field gradients at Re, by VASP in r²SCAN+rVV10, for the crystal at rest. Vzz is the tensor's principal value of largest size, in 10²¹ V/m², and η its asymmetry. C_Q is the size of eQVzz/h, for ¹⁸⁷Re, which has spin 5/2 and Q = +1940 mb. Every atom is held where it was in our DFT code's calculation of the field gradients.", "Re: Vzz = +1.71 along c (along its bonds to Br and I) and η = 0, so ¹⁸⁷Re has C_Q = 80.4 MHz and its highest NQR line at 24.1 MHz.", "Vzz at other sites: Cs −1.13, I +48.1, Br1 +31.4, Br2 +31.7.", "Spin–orbit coupling is left out, which can move the gradients at and beside Re and I.", "In our tests in r²SCAN, gradients of over 10²¹ V/m² differed between the two codes by 2.5% in the median, and by 14% or more at one site in ten. At Re, our DFT code's come from harder PAW data than its usual ones.", "The number of sites follows from the structure, which the repeat holds, so it isn't checked."]}], "notes_on_the_results": {"notes": ["By Löwdin's projections, Re's d orbitals hold 5.43 electrons, and dxy + dx²−y² − (dxz + dyz)/2 − dz² is −0.05, with z along the axis of Vzz. These counts move charge from anions to cations, so they compare only between sites with like neighbours, and to about 0.03 electron. A positive imbalance makes Vzz more positive, but uneven p orbitals, which aren't counted, often outweigh it."]}, "run_times": {"this_property": ["Our DFT code, r²SCAN+rVV10 single point with electric field gradients (18 atoms, 64 k-points, spin-polarised, 800 eV cutoff): 3.1 min on 16 vCPUs (Intel Xeon).", "Our DFT code, r²SCAN+rVV10 single point (18 atoms, 64 k-points, spin-polarised): 41 s on 16 vCPUs (Intel Xeon).", "Together these used 61 vCPU-minutes."]}}